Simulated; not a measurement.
{"formula": "Au4In2Si", "space_group": "P2_1/m", "property": "Mössbauer parameters", "of": {"nucleus": "197Au"}, "method": {"name": "r²SCAN", "program": "dft", "known_error": "Those of linear gold(I) were 11 to 38% too small, and those of square-planar gold(III) up to 1.9 mm/s off, most of all where the measured one is near zero."}, "notes": ["Spin–orbit coupling is left out, which can move the gradients at and beside Au and In. In our tests it moved some heavy elements' by next to nothing, and Bi's in Bi₂Se₃ by over half.", "Where the asymmetry is near 1, the signs and Vzz's axis say little.", "The line was fitted to shifts from −1.47 to +2.45 mm/s, so one outside that range may be further off."], "values": {"sites": {"Au1": {"isomer_shift_mm_per_s": null, "quadrupole_splitting_mm_per_s": 1.24, "Vzz_1e21_V_per_m2": 10.1, "asymmetry": 0.99}, "Au2": {"isomer_shift_mm_per_s": null, "quadrupole_splitting_mm_per_s": 2.64, "Vzz_1e21_V_per_m2": 24.6, "asymmetry": 0.25, "Vzz_axis": "along b"}, "Au3": {"isomer_shift_mm_per_s": null, "quadrupole_splitting_mm_per_s": -2.07, "Vzz_1e21_V_per_m2": -19.4, "asymmetry": 0.2, "Vzz_axis": "at 21° to its shortest bond (to Si)"}}}, "structure": {"cell": {"a": 5.53, "b": 6.636, "c": 8.221, "beta": 105.85}, "sites": [["Au", "2e", 0.1805, 0.25, 0.1463], ["Au", "2e", 0.7886, 0.25, 0.5753], ["Au", "4f", 0.2031, 0.0407, 0.8331], ["In", "2e", 0.2566, 0.25, 0.5023], ["In", "2e", 0.6882, 0.25, 0.8886], ["Si", "2e", 0.626, 0.25, 0.2699]], "relaxed_in": "r²SCAN", "starting_structure": "a calculated one from the Alexandria database"}, "ground_state": {"method": "r²SCAN", "program": "dft", "energy_above_hull_meV_per_atom": 78, "magnetic_order": "none"}, "notes_on_the_results": {"notes": ["The parameters are for atoms at rest. Velocities are for the γ ray of 77.3 keV. The splitting has the sign of eQVzz, for the ground level's tabulated quadrupole moment Q of +547 mb (Stone, IAEA, INDC(NDS)-0833, 2021). A site's number counts its element's sites in the structure's order.", "At Au1 the isomer shift comes out as +3.79 mm/s.", "At Au1 the asymmetry is so near 1 that the quadrupole splitting and Vzz have no sign.", "At Au2 the isomer shift comes out as +4.17 mm/s.", "At Au3 the isomer shift comes out as +3.61 mm/s.", "By Löwdin's projections in the DFT code, Au1's d orbitals hold 9.65 electrons, and dxy + dx²−y² − (dxz + dyz)/2 − dz² is −0.09, with z along the axis of Vzz; Au2's d orbitals hold 9.64 electrons, and dxy + dx²−y² − (dxz + dyz)/2 − dz² is −0.12, with z along the axis of Vzz; Au3's d orbitals hold 9.65 electrons, and dxy + dx²−y² − (dxz + dyz)/2 − dz² is +0.09, with z along the axis of Vzz. These counts move charge from anions to cations, so they compare only between sites with like neighbours, and to about 0.03 electron. A positive imbalance makes Vzz more positive, but uneven p orbitals, which aren't counted, often outweigh it.", "The isomer shift is against a source in Pt, from the density at the nucleus by a straight line that is fitted to the measured shifts of 12 sites. It misses those by nearly a fifth of their range, so the shift isn't given as a value."]}, "run_times": {"this_property": ["r²SCAN single point with electric field gradients (14 atoms, 648 k-points): 64 s on 16 vCPUs (Intel Xeon).", "r²SCAN single point with electric field gradients on a coarser k-mesh as a check (14 atoms, 320 k-points): 48 s on 4 vCPUs (Intel Xeon).", "r²SCAN single point (14 atoms, 320 k-points): 16 s on 16 vCPUs (AMD EPYC).", "Together these used 25 vCPU-minutes."]}}